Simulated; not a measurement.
{"material": "amorphous Mo₅₈N₂₄Si₁₂B₆", "nominal_atomic_percent": {"B": 6.0, "Mo": 58.0, "N": 24.0, "Si": 12.0}, "how_its_cells_were_made": "The learned potential PET-MAD-S 1.6 cooled 6 melts of about 100 atoms (starting temperature 3400 to 3700 K) at 94 to 100 K/ps, with its pressure corrected to DFT's, to 45% of their starting temperature, and then to 300 K in a few ps. VASP, in r²SCAN at one k-point, without spin, then relaxed each glass's atoms and volume at 0 K. Springs keep nitrogen atoms from pairing while a cell is hot, so a real melt might lose that nitrogen as gas. So fast a quench leaves more disorder than a real glass has, and the composition may really crystallise or unmix. A quench can leave far fewer Si–N bonds than a sputtered film has.", "cells": 6, "density": {"method": "The volume that VASP's r²SCAN gave after the learned potential's quench.", "known_error": "Against 31 measured amorphous metals it was 3% high on average, and its root-mean-square error in a change was 9%.", "g_per_cm3": 8.15}, "resistivity": {"method": "Calculated by the Kubo–Greenwood formula, in r²SCAN without spin, by our plane-wave PAW DFT code, at 500 eV on a shifted 3×3×3 mesh. The formula's delta function is broadened to a half-width of 0.1 eV at 1/e of its height. The cells' conductivities are averaged over the axes and then over the cells. The structure is VASP's relaxed one, with no thermal motion, so the temperature enters only by the Fermi function. Spin–orbit coupling, localisation beyond the cell, and a real sample's impurities, voids and surfaces are left out.", "known_error": "It narrowly missed our bar on 93 measured amorphous metals with under 40% of Mn, Fe and Co. It was about 10% low on average, and the root-mean-square error of the logarithm was 26% (32% among films), against 53% for one constant. By a split made afterwards, the 71 that are based on transition metals give 21% against 28%, with 83% of clearly different pairs in the right order, where our bar is 85%. All ten that measure over 300 µΩ cm came out at 0.4 to 0.7 of that. Only one of the 93 held nitrogen, and none was a boride or phosphide of an early transition metal.", "numerical_tests": "In tests on other cells, a 4×4×4 mesh moved seven resistivities by −2 to +7%. In PBEsol, 200 atoms moved three glasses' by about 1%, and raised a better conductor's by 19%. Our own sum on VASP's matrix elements agreed within 3% in three cells, in r²SCAN and PBEsol.", "cautions": ["Some of these results are doubtful; see the notes after them."], "at_300_k_microohm_cm": 200.0, "its_standard_error_over_the_cells": 8.0, "by_cell_microohm_cm": {"1": 231.0, "2": 189.0, "3": 221.0, "4": 198.0, "5": 190.0, "6": 180.0}, "at_other_broadenings_microohm_cm": {"0.05 eV": 218.0, "0.2 eV": 188.0, "0.4 eV": 174.0}, "notes_on_the_results": {"cautions": ["In cells 1 and 3, the program found no broadening at which the conductivity is level at 300 K.", "Among the checked alloys that were calculated at 100 to 200 µΩ cm, one constant did as well as this method (22%), so a small difference from another such alloy may not be real."]}}, "thermal_conductivity": {"method": "The electrons' part is from the same Kubo–Greenwood sums, in r²SCAN without spin, by our plane-wave PAW DFT code. The vibrations' part is by the harmonic theory of Allen and Feldman, in r²SCAN without spin, by our plane-wave PAW DFT code. That relaxed the atoms of cells 1 and 2 again, and found the force constants by perturbation theory, at 500 eV and Γ with the levels smeared by 0.2 eV. They were interpolated to 4×4×4 wavevectors, and the theory's delta function was given a standard deviation of 0.77 to 0.78 meV. The structure is frozen at every temperature. Anharmonicity and the long free paths of sound waves are left out.", "known_error": "It failed our check on 17 totals from laboratories, with a root-mean-square error of the logarithm of 44%, against 42% for a guess from one resistivity for all. Without one paper's three Fe–Sn films, whose values are indirect, those are 27 and 39%. By a split made afterwards, the seven non-magnetic ones, all bulk glasses of Zr or Pd, give 9 and 15%, but are too few to judge by. The electrons' part has the resistivity's error. In five non-magnetic glasses the vibrations' part was 0.4 to 0.8 of what the measured total leaves after the Wiedemann–Franz law. Only room temperature was compared.", "cautions": ["Some of these results are doubtful; see the notes after them."], "total_at_300_k_w_per_m_k": 4.4, "electrons_part_at_300_k_w_per_m_k": 3.75, "their_lorenz_number_v2_per_k2": 2.5e-08, "vibrations_part_at_300_k_w_per_m_k": 0.65, "total_by_temperature_w_per_m_k": {"100 K": 1.69, "150 K": 2.4, "200 K": 3.07, "250 K": 3.73, "300 K": 4.4, "400 K": 5.75, "500 K": 7.13, "600 K": 8.54}, "notes_on_the_results": {"cautions": ["In cell 2, some interpolated modes away from Γ are imaginary, and are left out."]}}, "thermopower": {"method": "The same Kubo–Greenwood sums, in r²SCAN without spin, by our plane-wave PAW DFT code.", "known_error": "It isn't converged in the mesh or the broadening, and halving or doubling that flipped its sign in about a third of 270 alloys. In three papers' nine glasses, eight of them based on Ca or Ga, its sign was right, and its root-mean-square error was 4 µV/K, against 6 for guessing zero. It didn't follow their changes with composition.", "at_300_k_microvolt_per_k": -2.3, "its_standard_error_over_the_cells": 2.0, "at_other_broadenings_microvolt_per_k": {"0.05 eV": -8.0, "0.2 eV": -1.4}}, "density_of_states": {"method": "Our sums over the same levels, in r²SCAN without spin, by our plane-wave PAW DFT code, each broadened by exp(−x²/s²) with s = 0.15 eV, and counting both spins.", "known_error": "It wasn't checked against measurements. A measured Sommerfeld coefficient is larger than the bare one, by the electrons' coupling to vibrations and spins.", "at_the_fermi_level_per_ev_and_atom": 0.49, "bare_sommerfeld_coefficient_mj_per_k2_and_mole_of_atoms": 1.2, "by_depth_below_the_fermi_level_per_ev_and_atom": {"0.5 eV": 0.54, "1 eV": 0.58, "1.5 eV": 0.65, "2 eV": 0.7, "2.5 eV": 0.74, "3 eV": 0.72, "3.5 eV": 0.63, "4 eV": 0.58, "4.5 eV": 0.55, "5 eV": 0.5, "5.5 eV": 0.47, "6 eV": 0.52, "6.5 eV": 0.58, "7 eV": 0.57, "7.5 eV": 0.38, "8 eV": 0.1}}, "thermodynamics": {"method": "Our harmonic sums over the modes of cells 1 and 2, in r²SCAN without spin, by our plane-wave PAW DFT code, at constant volume and with no part for electrons or spins.", "known_error": "They weren't checked against measurements. They leave out anharmonicity, expansion, the glass transition and the configurational entropy.", "heat_capacity_j_per_g_k": {"100 K": 0.158, "150 K": 0.225, "200 K": 0.27, "250 K": 0.301, "300 K": 0.323, "400 K": 0.35, "500 K": 0.365, "600 K": 0.373}, "vibrational_entropy_at_300_k_j_per_k_and_mole_of_atoms": 23.2, "zero_point_energy_mev_per_atom": 56.5}, "run_times": ["r²SCAN ground state and Kubo–Greenwood sums in our DFT code, 6 runs (100 atoms): 144 to 191 s each on 16 vCPUs (AMD EPYC).", "r²SCAN relaxation, perturbation theory and Allen–Feldman sums in our DFT code, 2 runs (100 atoms): 473 to 534 s each on 16 vCPUs (AMD EPYC)."]}